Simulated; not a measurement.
{"formula": "WPd3Pt12", "space_group": "P4/mmm", "property": "relaxed structure and formation energy", "method": {"name": "r²SCAN", "program": "dft", "known_error": "On alloys and other crystals with few anions or none in our tests, it missed measured formation enthalpies by 0.05 eV per atom and volumes by 1.5% on average. Its competing phases and elements may have used any of our builds. Put on one zero, their energies agreed within 0.13 meV per atom in nine of ten, but about one magnetic run in fifty ended in another state."}, "notes": ["A learned potential took the relaxation's first steps, and DFT finished it. No distortion of lower symmetry was looked for, except any that an order of spins or orbitals brings, so the crystal may be unstable against one.", "The values with spin–orbit coupling rest on a further run, with no atom moved and the spins started along c. All the others leave it out.", "The hull is built from a list of measured and predicted phases of these elements, in the same method. Most of those were relaxed by a learned potential and then loosely by DFT, which in a few left the potential's cell as it was.", "In our tests the cohesive energies of 22 transition metals missed by 0.4 eV per atom on average, and a compound carries its elements' errors in proportion.", "The states at the Fermi level are averaged over about 0.1 eV.", "A label such as Pd1 counts that element's sites, in the structure's order.", "The formation energy is relative to bcc W, fcc Pd (ferromagnetic in r²SCAN, unlike the real metal; the moments lower that metal by about 10 meV per Pd atom) and fcc Pt.", "Our list of phases has no other structure of this formula, so none was compared."], "caution": "Some of these results are doubtful; see the notes after them.", "structure": {"cell": {"a": 3.934, "c": 15.698}, "sites": [["W", "1a", 0, 0, 0], ["Pd", "1b", 0, 0, 0.5], ["Pd", "2g", 0, 0, 0.25], ["Pt", "1c", 0.5, 0.5, 0], ["Pt", "1d", 0.5, 0.5, 0.5], ["Pt", "2h", 0.5, 0.5, 0.249], ["Pt", "4i", 0, 0.5, 0.1205], ["Pt", "4i", 0, 0.5, 0.3754]], "relaxed_in": "r²SCAN", "before_relaxation": {"source": "a calculated one from the Alexandria database", "space_group": "P4/mmm", "cell": {"a": 3.961, "c": 15.873}, "sites": [["W", "1a", 0, 0, 0], ["Pd", "1b", 0, 0, 0.5], ["Pd", "2g", 0, 0, 0.2497], ["Pt", "1c", 0.5, 0.5, 0], ["Pt", "1d", 0.5, 0.5, 0.5], ["Pt", "2h", 0.5, 0.5, 0.2491], ["Pt", "4i", 0, 0.5, 0.1204], ["Pt", "4i", 0, 0.5, 0.375]]}}, "values": {"formation_energy_eV_per_atom": -0.108, "energy_above_hull_meV_per_atom": 26, "cohesive_energy_eV_per_atom": 5.64, "band_gap_eV": 0.0, "states_at_fermi_level_per_eV_per_atom": 1.27, "unenhanced_sommerfeld_coefficient_mJ_per_K2_per_mol_of_atoms": 3.0, "density_g_per_cm3": 19.44, "volume_Å3_per_atom": 15.19, "magnetic_order": "ferromagnetic", "kind_of_order_is_decided_in_this_method": false, "net_moment_μB_per_formula_unit": 1.37, "formation_energy_with_spin_orbit_eV_per_atom": -0.102, "band_gap_with_spin_orbit_eV": 0.0, "dimensions_of_bonding": 3, "is_polar": false, "nearest_neighbours_Å": {"Pt–Pt": 2.73, "W–Pt": 2.73, "Pd–Pt": 2.77}, "neighbours": {"W": "12 Pt (8 at 2.73 and 4 at 2.78 Å) [cuboctahedron]", "Pd1 and Pd2": "12 Pt at 2.77 to 2.83 Å [cuboctahedron]", "Pt1": "8 Pt at 2.73 Å and 4 W at 2.78 Å [cuboctahedron]", "Pt2 and Pt5": "8 Pt at 2.77 to 2.79 Å and 4 Pd at 2.77 to 2.78 Å [cuboctahedron]", "Pt3": "4 Pd at 2.78 Å and 8 Pt (4 at 2.79 and 4 at 2.82 Å) [cuboctahedron]", "Pt4": "2 W at 2.73 Å, 8 Pt (2 at 2.73, 4 at 2.78 and 2 at 2.82 Å) and 2 Pd at 2.83 Å [cuboctahedron]"}, "shortest_distances_of_other_pairs_Å": {"Pd–Pd": 3.92, "W–Pd": 3.93, "W–W": 3.93}, "lowest_mixture_of_other_formulas": [{"formula": "WPt8", "space_group": "I4/mmm", "share_of_atoms": 0.562, "formation_energy_eV_per_atom": -0.208, "structure_is_from": "OQMD"}, {"formula": "Pd3Pt5", "space_group": "R-3m", "share_of_atoms": 0.25, "formation_energy_eV_per_atom": -0.036, "structure_is_from": "Alexandria"}, {"formula": "PdPt", "space_group": "R-3m", "share_of_atoms": 0.188, "formation_energy_eV_per_atom": -0.04, "structure_is_from": "the Materials Project"}], "energy_above_that_mixture_meV_per_atom": 26}, "notes_on_the_results": {"notes": ["The magnetic order is undecided, since the lowest states are too close to rank with confidence. DFT often gives a metal weak moments that the real one lacks, so this one's may not be real.", "Its states at the Fermi level have no value with spin–orbit coupling, since the ground state and the further runs with it and without it don't all have the same net moment, which may or may not be the coupling's doing.", "The moments vanish in a run with spin–orbit coupling, so the magnetic order that is given may exist only without it."]}, "run_times": {"relaxation_and_ground_state": ["The learned potential PET-MAD, first guess at the structure, which DFT may not use (16 atoms): 13 s on 4 vCPUs (AMD EPYC).", "r²SCAN single point, 3 runs (16 atoms): from 22 s (32 k-points, spin-polarised) to 27 s (196 k-points, spin-polarised, light settings) on 4 vCPUs, summing to 72 s.", "r²SCAN single point, 11 runs (spin-polarised): from 9 s (16 atoms, 200 k-points, light settings) to 4.6 min (32 atoms, 576 k-points) on 16 vCPUs, summing to 19 min.", "r²SCAN relaxation, 2 runs (16 atoms, 196 k-points, spin-polarised, 5 steps): 36 to 37 s each on 16 vCPUs (Intel Xeon).", "r²SCAN single point with band energies (16 atoms, 1,152 k-points, bands at 111 k-points, spin-polarised): 92 s on 16 vCPUs (Intel Xeon).", "r²SCAN single point with density of states (16 atoms, 98 k-points, 784-point k-mesh for the density of states, spin-polarised): 22 s on 16 vCPUs (Intel Xeon).", "r²SCAN+SOC single point with density of states, 2 runs (16 atoms, 98 k-points, 784-point k-mesh for the density of states): 2.4 to 3.1 min each on 16 vCPUs (Intel Xeon).", "r²SCAN+SOC single point with density of states (16 atoms, 98 k-points, 784-point k-mesh for the density of states): 21 min on 16 vCPUs (Intel Xeon).", "Together these used 13 vCPU-hours."]}}